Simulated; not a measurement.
{"formula": "Cu6Zn8Ge", "space_group": "R-3", "property": "electric field gradients and quadrupole couplings", "method": {"name": "r²SCAN", "program": "dft", "known_error": "In our tests on 74 crystals, 83 quadrupole couplings of various elements lay typically 10% from the measured ones, and within 25% four times in five, though small ones can be far off."}, "notes": ["The gradients are for atoms at rest. Vzz is the tensor's principal value of largest size. A coupling is the size of eQVzz/h, for the isotope's tabulated quadrupole moment Q (Stone, IAEA, INDC(NDS)-0833, 2021). A site's number counts its element's sites in the structure's order."], "caution": "Some of these results are doubtful; see the notes after them.", "values": {"sites": {"Cu": {"Vzz_1e21_V_per_m2": -1.62, "asymmetry": 0.28, "Vzz_axis": "towards a neighbouring Zn", "isotope": "63Cu", "quadrupole_coupling_size_MHz": 8.64, "highest_NQR_line_MHz": 4.38}, "Zn1": {"Vzz_1e21_V_per_m2": 7.85, "asymmetry": 0.0, "isotope": "67Zn", "quadrupole_coupling_size_MHz": 23.2, "highest_NQR_line_MHz": 6.95}, "Zn2": {"Vzz_1e21_V_per_m2": -4.75, "asymmetry": 0.13, "isotope": "67Zn", "quadrupole_coupling_size_MHz": 14.0, "highest_NQR_line_MHz": 4.19}, "Ge": {"Vzz_1e21_V_per_m2": 14.3, "asymmetry": 0.0, "isotope": "73Ge", "quadrupole_coupling_size_MHz": 67.8, "highest_NQR_line_MHz": 11.3}}}, "structure": {"cell": {"a": 7.024, "c": 14.958}, "sites": [["Cu", "18f", 0.002, 0.3341, 0.621], ["Zn", "6c", 0, 0, 0.331], ["Zn", "18f", 0.0027, 0.659, 0.8774], ["Ge", "3a", 0, 0, 0]], "relaxed_in": "r²SCAN", "starting_structure": "a calculated one from the Alexandria database"}, "ground_state": {"method": "r²SCAN", "program": "dft", "energy_above_hull_meV_per_atom": 79, "magnetic_order": "none"}, "notes_on_the_results": {"notes": ["At Cu, a coarser mesh of k-points changes the gradient by 13%.", "By Löwdin's projections, Cu's d orbitals hold 9.79 electrons, and dxy + dx²−y² − (dxz + dyz)/2 − dz² is −0.01, with z along the axis of Vzz. These counts move charge from anions to cations, so they compare only between sites with like neighbours, and to about 0.03 electron. A positive imbalance makes Vzz more positive, but uneven p orbitals, which aren't counted, often outweigh it.", "At Zn1, Zn2 and Ge, a coarser mesh of k-points may change the gradient by up to a quarter, or by 0.04 × 10²¹ V/m² where it is small."]}, "run_times": {"this_property": ["r²SCAN single point with electric field gradients, 2 runs (15 atoms): 19 s (484 k-points) and 39 s (10×10×10 k-mesh) on 16 vCPUs (Intel Xeon).", "r²SCAN single point (15 atoms, 484 k-points): 28 s on 16 vCPUs (Intel Xeon).", "Together these used 23 vCPU-minutes."]}}